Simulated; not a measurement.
{"formula": "Mn5Rh6Sb", "space_group": "Immm", "property": "magnetocrystalline anisotropy and orbital moments", "method": {"name": "r²SCAN with spin–orbit coupling, in the projected form, by second variation, summed by tetrahedra", "program": "dft", "known_error": "On 20 ferromagnetic metals in our tests, given their measured structures and orders, it had the measured easy direction for 16 and the anisotropy constant within a factor of two for 10, but another order can reverse its sign. r²SCAN has no unique form for spins that can tilt. On 60 random magnets with small cells, in the DFT code but with smearing, older PAW data and coarser k-meshes, the spin–orbit part in its multicollinear form, which we trust less, differed from the projected form's by a median of 21%, and had the other sign for 6. In the projected form, second variation came within 10% of self-consistent runs for 56 of the 58 of those that had both."}, "notes": ["These values belong to the calculated collinear order, which may well not be the real one, and another order would have others.", "The anisotropy is for 0 K, and includes the dipolar energy. We haven't tested the orbital moments against measurements.", "An element's sites are numbered as they come in the structure.", "The remaining notes are on the crystal's structure and ground state.", "r²SCAN can give a metal moments that are too large, or that the real one lacks, and can choose the wrong order.", "r²SCAN's large moments on Mn made several metals' volumes over 5% too large in our tests."], "caution": "Some of these results are doubtful; see the notes after them.", "values": {"anisotropy_constant_MJ_per_m3": 0.091, "anisotropy_energy_meV_per_magnetic_atom": 0.02, "easy_axis": "b", "hard_axis": "a", "direction_is_clear_of_the_k_point_error": false, "spin_magnetisation_T": 1.51, "orbital_moments_μB": {"spins along b": {"Mn1": 0.016, "Mn2": 0.021, "Mn3": 0.018, "Rh1": 0.008, "Rh2": 0.005, "Sb": 0.004}, "spins along c": {"Mn1": 0.021, "Mn2": 0.019, "Mn3": 0.019, "Rh1": 0.007, "Rh2": 0.005, "Sb": 0.003}}}, "structure": {"cell": {"a": 4.337, "b": 6.128, "c": 13.035}, "sites": [["Mn", "2a", 0, 0, 0], ["Mn", "4i", 0, 0, 0.329], ["Mn", "4j", 0.5, 0, 0.1671], ["Rh", "4h", 0, 0.2518, 0.5], ["Rh", "8l", 0, 0.2492, 0.1668], ["Sb", "2d", 0.5, 0, 0.5]], "relaxed_in": "r²SCAN", "starting_structure": "a calculated one from the Alexandria database"}, "ground_state": {"method": "r²SCAN", "program": "dft", "energy_above_hull_meV_per_atom": 0, "magnetic_order": "ferromagnetic"}, "notes_on_the_results": {"notes": ["Spin–orbit coupling is added to the collinear state by second variation. In r²SCAN the spin moments within atomic spheres are Mn1 3.88, Mn2 3.87, Mn3 3.91, Rh1 0.49, Rh2 0.52, Sb −0.04 μB. The magnetic atoms are taken to be those of Mn1, Mn2 and Mn3.", "The easiest direction comes out as b. Spins along c cost 0.0197 meV per magnetic atom more, and along a, the hardest, 0.0877. The barrier between the first two is K = 0.091 MJ/m³, to within about 0.072 from the k-points and how they are summed. K is too near its error, so which direction is easier isn't settled.", "In meV per magnetic atom, the energy along c less that along b is made of +0.0295 from spin–orbit coupling in second variation with smearing, −0.0115 from removing the smearing and +0.0017 from the dipolar fields between the atoms (without a sample's shape). Half the change in each element's spin–orbit energy is Mn +0.0214, Rh −0.0127, Sb +0.0210. That splits what two elements cause together equally between them, and would add up to the first part if second order were exact.", "Orbital moments are means over a site's atoms, projected on orthogonalised (Löwdin) atomic orbitals, in second variation, and positive where parallel to the atom's spin.", "The anisotropy field 2|K|/M would be 0.151 T and the hardness 0.22, but no field, magnetic hardness or energy product is given as a value, since K's sign isn't settled.", "The dipolar part is summed over the spin density of the run without spin–orbit coupling. It leaves out each atom's field on itself, taking an atom to be all the points that lie nearest to it.", "In its projected form, r²SCAN sees the spin density only along the direction that is being tested, so a tilt of the spins away from that direction has no exchange field.", "The finest k-mesh has 1,944 points. The directions' energies are summed on it by tetrahedra, which have no smearing but converge more slowly with the k-mesh. The density, the spin and orbital moments and the elements' shares have a Gaussian smearing of 0.1 eV. The PAW data and the cutoff, of 528 eV, are the defaults of the DFT code."]}, "run_times": {"this_property": ["r²SCAN single point (12 atoms, 243 k-points, spin-polarised): 31 s on 8 vCPUs (Intel Xeon).", "NumPy and SciPy, dipolar sum over the spin density: 6 s on 8 vCPUs (Intel Xeon).", "r²SCAN single point with force-theorem magnetic anisotropy, continued from the converged state (12 atoms, 243 k-points, 1,944-point k-mesh for the non-self-consistent bands, spin-polarised): 6.0 min on 8 vCPUs (Intel Xeon).", "Together these used 53 vCPU-minutes."]}}